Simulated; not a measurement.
{"formula": "CsLiZnS2", "space_group": "I-4m2", "property": "Bader charges", "method": {"name": "r²SCAN, with Bader's analysis of the density", "program": "our DFT code", "known_error": "In our tests on over 100 crystals, our DFT code's and VASP's mean charges of an element differed by 0.01 e in the median, and by about 0.3 e at most, in perchlorates, where our DFT code's match a calculation with all the electrons."}, "notes": ["A Bader charge is not an oxidation state: in a salt it's usually smaller, and in an alloy it also counts how the atoms share the space.", "Our own script averages the atoms' charges, and gives any maximum of the density on a bond between two like atoms of a non-metal or metalloid to those atoms.", "The remaining notes are on the crystal's structure and ground state.", "The gap in r²SCAN is typically 20 to 30% too narrow, by our tests."], "structure": {"cell": {"a": 4.045, "c": 14.157}, "sites": [["Cs", "2a", 0, 0, 0], ["Li", "2c", 0, 0.5, 0.25], ["Zn", "2d", 0, 0.5, 0.75], ["S", "4e", 0, 0, 0.3414]], "relaxed_in": "r²SCAN", "starting_structure": "a calculated one from the Materials Project"}, "values": {"mean_charges_e": {"Cs": 0.81, "Li": 0.87, "Zn": 0.87, "S": -1.28}, "mean_basin_volumes_Å3": {"Cs": 35.0, "Li": 3.3, "Zn": 13.8, "S": 31.9}}, "ground_state": {"method": "r²SCAN", "program": "our DFT code", "energy_above_hull_meV_per_atom": 0, "magnetic_order": "none"}, "run_times": {"this_property": ["Our DFT code, r²SCAN single point with Bader charges (5 atoms, 400 k-points): 5 s on 4 vCPUs (AMD EPYC)."]}}